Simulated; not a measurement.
{"step": "Ir(acac)(CO)2* → Ir(CH3C(O)CC(CH3)O)(CO)2* + H*", "covered_by": "O*, 14 in the cell, or 7.7 a nm²", "abbreviations": {"acac": "acetylacetonate, C5H7O2"}, "face": "Ir(211)", "about": "Part of a network of reactions for the thermal atomic layer deposition of Ir on itself. The slab was cut from the crystal at rev-vdW-DF2's lattice (a = 3.859 Å), and is 8.5 Å thick, with its lowest 50% of atoms held. It has (111) terraces three atoms wide, between (100) steps. In rev-vdW-DF2's tests of this slab with Cl, CO and an adatom, a finer k-mesh than the energies' moved an energy of adsorption by up to 0.008 eV (0.4%), a wider cell (where the site was the same) by 0.009 eV (0.5%), and more held layers by 0.02 eV (1.2%), where the percentages are of those energies' mean size.", "method": "Plane-wave PAW DFT in our DFT code. rev-vdW-DF2 made the structures and vibrations, from starts that learned potentials proposed, and r²SCAN+rVV10, optB88-vdW and RPBE are single points on those structures. optB88-vdW is close kin to rev-vdW-DF2, so their agreement shows little. RPBE has no dispersion, so it binds large fragments too weakly, to the slab and to each other. A star marks what is adsorbed. Energies are electronic, with no zero-point energy unless they say so. PET-MAD ran with D3 dispersion. The slab is Ir120, with its lowest 60 atoms held, in a cell of 1.82 nm² by 27.5 Å, with a dipole correction. Its k-mesh is 2×2 shifted for structures and 2×2 shifted for energies, which are extrapolated from a Gaussian smearing of 0.2 eV. Each energy had a search for lower electronic states. rev-vdW-DF2's also tested for a magnet, and the other methods have spin only where it found one. In a bond or a structure the slab's atoms are marked (s) and the layer's (l), and z is from the slab's highest atom under the layer alone. Atoms count as bonded within 1.22 times the sum of their covalent radii plus 0.1 Å, and hollows of different stacking aren't told apart. Wavenumbers are with the slab held still, so by the reduced mass the stretch of a bond to one of its atoms is too low, by up to about half where that atom is much the lighter. The layer is held still too, so the stretch of a heavy atom's bond to one of its light atoms can be several times too low. The layer's copies are spectators, and whatever the equation names is added to them. Every structure has that same count, which stay whole on the slab but are arranged anew, and its energy is taken against the layer alone, as its own search arranged it, which needn't be the lowest way. What is added can squeeze the spectators into the rest of a small cell, which can cost more than on a wide face at this coverage. Only a metal atom that is added, bare or in a complex, may bond to spectators, and not if one of its ligands is their like. Any other bond to one counts as another species, and so as another step. Whether such a layer would form, or last at a process's temperature, isn't tested here. Each reactant and product is at its lowest found, in a cell of its own with the whole layer. But Ir(acac)(CO)2* was sought by landing the free molecule, so a lower form may lie behind a barrier. A path may pass through such a form, and the values still count from the given one.", "the_layer_alone_in_rev-vdW-DF2": {"copies_by_their_bonds": {"O to 2 Ir": 10, "O to 3 Ir": 4}}, "search": "The learned potential PET-MAD began 18 scans and 40 guesses with the bonds half made, tried tops in 64 further arrangements of the spectators, and refined the lowest. DFT tried 3 of its lowest paths, and a lower one may exist. Moves between sites, of the spectators too, are taken to be faster than the step.", "known_errors": ["Against 15 barriers of small molecules on Ru, Rh, Ir and NiAl, derived from measurements (three are those of functionals that match molecular beams, one of them RPBE), the mean absolute error was 0.41 eV (46% of the mean size) in rev-vdW-DF2, 0.50 (55%) in r²SCAN+rVV10, 0.35 (39%) in optB88-vdW and 0.16 (18%) in RPBE. On average rev-vdW-DF2 put the 7 from the gas 0.56 eV (77%) too low, the 5 splittings on the surface 0.29 eV (31%) too low and the 3 recombinations 0.28 eV (22%) too high. In rev-vdW-DF2, 29 differences between them of over 0.2 eV (0.87 on average) were 58% off, and 86% had the right sign. So rev-vdW-DF2 missed our pass mark (0.2 eV and 25%, with differences under 50% off and 85% right in sign). RPBE met it. Trends between faces are barely tested. No measured case had a halogen, a precursor or a large ligand, or was on Mo or a silicide.", "In all 26 whole reactions that were checked against tabulated enthalpies (of metal halides, carbonyls and RuO₄), all four methods put the way from the gaseous precursor to the film too far uphill, by a mean 1.6 to 1.9 eV a molecule (47% to 57% of the mean size). Their spread doesn't show this error, and how it's shared among the steps is unknown.", "That check is of clean faces. Among spectators only two values were checked, water's binding among O on Ru and CO's barrier to burning among O on Rh (with 0.44 of a layer, against the measured 0.5), and the mean absolute error was 0.18 eV (20% of the mean size) in rev-vdW-DF2, 0.33 (37%) in r²SCAN+rVV10, 0.18 (21%) in optB88-vdW and 0.27 (30%) in RPBE. These are too few for a pass.", "A lower arrangement may exist. A fragment that is no step's reactant has seldom had such a start.", "Of 161 random states and tops on covered faces, a search twice as long from another seed found one lower by over 0.1 eV for 29 (18%), by 1.12 eV at most, and only a higher one for 25. It found one for 1 of the 2 that had none.", "In 14 random cases with no spin in the narrower cells, VASP's r²SCAN+rVV10 gave the saddles' heights over their two ends within 0.008 eV of this program's on average (1.0% of their mean size), and 0.04 eV at worst."], "outcome": "The top is a saddle that was converged on DFT's forces, with a negative curvature along its mode. DFT relaxations from its two sides gave the structures before and after it. Those could stop at 0.05 eV/Å, so either may be a shelf and no true minimum.", "top_above_the_reactants_eV": {"covered": {"rev-vdW-DF2": 1.18, "r²SCAN+rVV10": 1.34, "optB88-vdW": 1.23, "RPBE": 1.0, "range": "0.34 eV, 29% of their mean size (0.16 eV without RPBE)"}, "clean": {"rev-vdW-DF2": 1.04, "r²SCAN+rVV10": 1.1, "optB88-vdW": 1.12, "RPBE": 0.93}}, "top_above_the_free_molecule_eV": {"covered": {"rev-vdW-DF2": -0.16, "r²SCAN+rVV10": -0.91, "optB88-vdW": -0.01, "RPBE": 2.96, "range": "3.87 eV, 383% of their mean size (0.90 eV without RPBE)", "signs": "differ, but only by RPBE's"}, "clean": {"rev-vdW-DF2": -3.32, "r²SCAN+rVV10": -3.99, "optB88-vdW": -3.12, "RPBE": -1.04}}, "rise_of_the_top_from_the_clean_face_eV": {"rev-vdW-DF2": 3.15, "r²SCAN+rVV10": 3.08, "optB88-vdW": 3.11, "RPBE": 4.0, "range": "0.92 eV, 28% of their mean size (0.07 eV without RPBE)", "signs": "agree"}, "entrance": "PET-MAD pressed the molecule through the layer onto the slab and lifted it off in several ways, and DFT relaxed only the highest point of the lowest one or two, with the height of its centre held and springs that keep its bonds from stretching far, which can raise it. A point whose layer then moved by over 0.8 Å is passed over, so the easiest way in may be lower. It lay 3.7 Å from the slab, and at -0.56 eV against the free molecule in rev-vdW-DF2. So no clear barrier over the gas was seen, but the potential may hide one further in. The layer moved by up to 0.3 Å in that relaxation, so a point further in may lie higher.", "rates": {"about": "By transition-state theory, at kT/h over the highest in free energy of the top and the two sides, with no tunnelling, diffusion or count of equivalent paths. Where two fragments meet, a constant is per site, and is to be multiplied by both coverages. The adsorbate's atoms vibrate harmonically on a rigid slab, with imaginary modes and those under 50 cm⁻¹ raised to that, which understates the entropy of what is loosely bound. They leave out the layer's own vibrations and the entropy of its arrangements. The products apart have no energy here, so no rise to them is counted.", "°C": [200, 300, 400], "forward": {"rev-vdW-DF2_zero_point_change_to_the_top_eV": -0.16, "rev-vdW-DF2_prefactor_over_the_top_at_300_°C_per_s": "2.0e+13", "log10_rate_constant_per_s": {"rev-vdW-DF2": [2.4, 4.4, 5.8], "r²SCAN+rVV10": [0.7, 3.0, 4.6], "optB88-vdW": [1.9, 4.0, 5.4], "RPBE": [4.3, 5.9, 7.1], "range": [3.6, 2.9, 2.5], "range_without_RPBE": [1.7, 1.4, 1.2]}}, "from_the_gas": {"about": "Of an ideal gas that is trapped at every collision, and then either leaves or takes this step, on 15 sites a nm². It assumes a free way to where the path begins, which may be a ready hole in the layer, so the real chance may be orders of magnitude lower.", "collisions_per_site_and_s_at_10_Pa": [4300.0, 3900.0, 3600.0], "log10_chance_per_collision_if_the_way_in_is_free": {"rev-vdW-DF2": [-2.8, -3.2, -3.4], "r²SCAN+rVV10": [0.0, 0.0, 0.0], "optB88-vdW": [-4.4, -4.5, -4.6], "RPBE": [-36.1, -30.7, -26.9], "range": [36.1, 30.7, 26.9], "range_without_RPBE": [4.4, 4.5, 4.6]}}}, "in_rev-vdW-DF2": {"apart": {"Ir(acac)(CO)2*": "Ir to 5 Ir; O to 1 Ir; C to 1 Ir (×2)"}, "along_the_path": {"before": {"eV_against_the_top_on_the_structures_mesh": -0.15, "parting_C8–H9_Å": 1.18, "bonded": "Ir to 5 Ir; C to 2 Ir; H to 1 Ir; C to 1 Ir"}, "top": {"eV_against_the_top_on_the_structures_mesh": 0.0, "parting_C8–H9_Å": 1.51, "bonded": "Ir to 5 Ir; C to 2 Ir; H to 1 Ir; C to 1 Ir"}, "after": {"eV_against_the_top_on_the_structures_mesh": -0.76, "parting_C8–H9_Å": 2.74, "bonded": "Ir to 5 Ir; C to 2 Ir; H to 2 Ir; C to 1 Ir"}}, "at_the_top": {"bonds_to_the_slab_Å": {"Ir1–Ir(s)": [2.66, 2.67, 2.71, 2.76, 2.77], "C8–Ir(s)": [2.12, 2.17], "H9–Ir(s)": [1.66], "C18–Ir(s)": [2.02]}, "own_bonds_Å": {"C2–C6": 1.49, "Ir1–O7": 2.19, "C6–O7": 1.25, "C6–C8": 1.51, "C8–C10": 1.54, "C10–C11": 1.5, "C10–O15": 1.22, "Ir1–C16": 1.89, "C16–O17": 1.15, "Ir1–C18": 2.08, "C18–O19": 1.17}, "bader_charge_e": 0.17, "bader_charges_e": {"Ir1": 0.48, "C2": 0.01, "C6": 0.9, "O7": -1.04, "C8": -0.25, "C10": 0.98, "C11": -0.01, "O15": -1.08, "C16": 1.03, "O17": -1.05, "C18": 0.85, "O19": -1.04}, "work_function_eV": {"the_layer_alone": 6.82, "with_it": 6.11}, "wavenumbers_cm-1": "766i 46 66 68 80 93 101 112 115 121 128 135 139 164 205 211 253 266 282 370 385 402 447 448 458 470 488 523 568 577 613 653 794 862 960 980 991 1003 1128 1192 1327 1331 1397 1401 1407 1414 1551 1653 1843 1926 2049 2943 2950 3006 3015 3045 3062", "to_the_nearest_spectators_Å": ["H12–O(l) 2.47", "C16–O(l) 2.73", "O19–O(l) 2.80"], "structure_Å": "Ir1 0.00 0.00 0.78; C2 0.74 -3.85 2.93; H3 0.11 -4.05 3.81; H4 0.81 -4.78 2.35; H5 1.74 -3.53 3.25; C6 0.09 -2.78 2.12; O7 0.71 -1.72 1.94; C8 -1.31 -2.99 1.60; H9 -1.56 -4.48 1.59; C10 -2.28 -2.75 2.77; C11 -3.67 -3.32 2.78; H12 -4.38 -2.54 2.48; H13 -3.91 -3.62 3.81; H14 -3.80 -4.17 2.10; O15 -1.85 -2.05 3.67; C16 -0.56 0.80 2.40; O17 -0.83 1.24 3.42; C18 1.91 0.64 1.29; O19 2.42 0.85 2.33; Ir(s) -0.22 1.42 -1.52; Ir(s) 0.32 -1.22 -1.56; Ir(s) 2.26 0.56 -0.70; Ir(s) -2.45 1.00 -0.03; Ir(s) -1.86 -1.74 -0.02; Ir(s) -1.38 -4.39 -0.06; O(l) -5.16 -2.41 0.14; O(l) -2.53 2.38 1.36; O(l) 4.97 1.12 1.21"}}, "notes": ["In RPBE the reactant lies above the free molecule at this structure, so barriers and rates from that state mean little there."], "doubts": ["Some of these results are doubtful; see the notes after them."], "notes_on_the_results": {"doubts": ["In rev-vdW-DF2 3 of 7 starts of Ir(acac)(CO)2* didn't stay as they were. The lowest of those became Ir(acac)(CO)* + CO*, 1.26 eV below the given state, which may be short-lived.", "On PET-MAD 10 of 56 starts of Ir(acac)(CO)2* broke up, so it may split where it reaches the slab, as most of those starts put it in a ready hole in the layer. Its state is only the lowest that stayed whole."]}, "run_times": ["a search for a fragment's layers with the learned potential PET-MAD (158 atoms): 4,424 s on 16 vCPUs (AMD EPYC).", "anneals by molecular dynamics, and relaxations with a learned potential, and not DFT (134 atoms): 85 s on one shared H100.", "relaxations with a learned potential, and not DFT (134 atoms): 1 s on one shared H100.", "rev-vdW-DF2 relaxation of a slab in our DFT code, 4 runs (134 atoms): 183 to 268 s each on 16 vCPUs (AMD EPYC, Intel Xeon).", "rev-vdW-DF2 single point on a slab in our DFT code, with a search for lower electronic states, 4 runs (134 to 153 atoms): 111 to 935 s each on 16 vCPUs (AMD EPYC, Intel Xeon).", "a search for a fragment's poses with the learned potential PET-MAD (139 atoms): 2,344 s on 16 vCPUs (Intel Xeon).", "a search for a step's saddles with the learned potential PET-MAD, 2 runs (139 to 153 atoms): 3,712 to 3,821 s each on 16 vCPUs (AMD EPYC, Intel Xeon).", "a search for a fragment's poses among spectators with the learned potential PET-MAD (153 atoms): 2,388 s on 16 vCPUs (AMD EPYC).", "rev-vdW-DF2 search for a saddle and its ends in our DFT code, with the learned potential PET-MAD choosing the steps (153 atoms): 4,763 s on 16 vCPUs (AMD EPYC).", "r²SCAN+rVV10 single point on a slab in our DFT code, with a search for lower electronic states, 2 runs (134 to 153 atoms): 334 to 823 s each on 16 vCPUs (AMD EPYC, Intel Xeon).", "optB88-vdW single point on a slab in our DFT code, with a search for lower electronic states, 2 runs (134 to 153 atoms): 181 to 332 s each on 16 vCPUs (Intel Xeon).", "RPBE single point on a slab in our DFT code, with a search for lower electronic states, 2 runs (134 to 153 atoms): 122 to 224 s each on 16 vCPUs (AMD EPYC, Intel Xeon).", "rev-vdW-DF2 force constants of an adsorbate by finite differences in our DFT code, 4 runs (153 atoms): 1,197 to 3,348 s each on 16 vCPUs (AMD EPYC, Intel Xeon)."]}